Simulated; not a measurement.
{"formula": "B8O", "space_group": "Cm", "property": "dielectric response", "method": {"name": "r²SCAN perturbation theory, at 0 K", "program": "dft", "known_error": "In our tests against measurements, in r²SCAN, electronic permittivities of main-group and closed-shell compounds were typically 4% too high (65 crystals), and static ones under 20 were 4% off (85, mostly measured at room temperature)."}, "notes": ["The indices and the reflectance, at normal incidence, hold well below the gap and above the vibrations, and the polarisability is by Clausius and Mossotti's relation. A single permittivity is a mean over directions, and the single index and the reflectance follow from the mean electronic permittivity. The principal indices are listed lowest first, and the birefringence is their spread.", "Tensors have x along a and y in the plane of a and b, and a Born tensor is that of the atom at its site's listed position, with a row for each direction of the field. An element's sites are numbered in the structure's order.", "The listed frequencies are harmonic, at Γ and transverse, with each degenerate set given once. Stability away from Γ wasn't calculated.", "The static permittivity is for a cell that keeps its shape, so it leaves out any part from a piezoelectric strain.", "The remaining notes are on the crystal's structure and ground state.", "The gap in r²SCAN is typically 20 to 30% too narrow, by our tests."], "caution": "Some of these results are doubtful; see the notes after them.", "values": {"static_permittivity": 6.97, "electronic_permittivity": 6.35, "ionic_permittivity": 0.63, "refractive_index": 2.52, "principal_refractive_indices": [2.5, 2.528, 2.53], "birefringence": 0.03, "reflectance_below_the_gap": 0.186, "electronic_polarisability_Å3_per_formula_unit": 10.1, "static_permittivity_tensor": [[6.62, 0, -0.17], [0, 7.32, 0], [-0.17, 0, 6.98]], "electronic_permittivity_tensor": [[6.38, 0, 0.05], [0, 6.39, 0], [0.05, 0, 6.27]], "born_charges_e": [{"site": "B1", "mean": -0.03, "tensor": [[0.07, 0, -0.08], [0, -0.66, 0], [-0.2, 0, 0.49]]}, {"site": "B2", "mean": 0.86, "tensor": [[0.64, 0, -0.49], [0, 0.06, 0], [-0.79, 0, 1.88]]}, {"site": "B3", "mean": -0.17, "tensor": [[-0.23, 0, 0.23], [0, -0.34, 0], [0.07, 0, 0.04]]}, {"site": "B4", "mean": -0.11, "tensor": [[-0.14, 0, 0.26], [0, -0.29, 0], [0.05, 0, 0.09]]}, {"site": "B5", "mean": 0.79, "tensor": [[0.57, 0, -0.57], [0, -0.04, 0], [-0.94, 0, 1.83]]}, {"site": "B6", "mean": 0.68, "tensor": [[0.52, 0, -0.38], [0, 0.27, 0], [-0.54, 0, 1.27]]}, {"site": "B7", "mean": -0.12, "tensor": [[-0.33, 0, 0.11], [0, -0.29, 0], [0.27, 0, 0.25]]}, {"site": "B8", "mean": -0.14, "tensor": [[-0.26, 0, 0.06], [0, -0.4, 0], [0.13, 0, 0.25]]}, {"site": "B9", "mean": 0.33, "tensor": [[0.04, -0.32, -0.06], [-0.23, 0.83, 0.83], [-0.03, 0.5, 0.12]]}, {"site": "B10", "mean": 0.77, "tensor": [[0.37, -0.14, -0.01], [0.07, 1.59, 0.88], [-0.12, 0.42, 0.36]]}, {"site": "B11", "mean": 0.79, "tensor": [[0.31, 0.39, -0.17], [0.17, 1.28, -0.65], [0.11, -0.91, 0.77]]}, {"site": "B12", "mean": -0.15, "tensor": [[-0.09, 0.24, -0.03], [0.32, -0.05, -0.03], [-0.09, -0.01, -0.3]]}, {"site": "B13", "mean": -0.18, "tensor": [[-0.04, -0.25, -0.1], [-0.17, -0.19, 0], [-0.08, 0.04, -0.33]]}, {"site": "B14", "mean": -0.07, "tensor": [[-0.05, 0.27, -0.09], [0.38, 0.03, -0.04], [0.15, -0.07, -0.19]]}, {"site": "B15", "mean": -0.11, "tensor": [[0.04, -0.3, -0.01], [-0.12, -0.07, 0.16], [-0.13, 0.11, -0.3]]}, {"site": "B16", "mean": 0.75, "tensor": [[0.27, -0.3, -0.16], [-0.04, 1.43, 0.83], [0.09, 0.84, 0.54]]}, {"site": "O1", "mean": -2.05, "tensor": [[-0.81, 0, 0.79], [0, -2.63, 0], [0.76, 0, -2.69]]}, {"site": "O2", "mean": -2.05, "tensor": [[-0.89, 0, 0.77], [0, -2.61, 0], [0.79, 0, -2.66]]}, {"site": "O3", "mean": -1.9, "tensor": [[-0.85, 0, 0.56], [0, -2.78, 0], [0.59, 0, -2.08]]}], "infrared_active_frequencies_cm-1": [249, 284, 291, 371, 404, 409, 445, 490, 500, 502, 510, 521, 541, 543, 544, 548, 555, 557, 560, 572, 583, 593, 603, 606, 609, 629, 633, 652, 661, 697, 706, 712, 717, 724, 731, 752, 757, 762, 762, 770, 770, 781, 787, 798, 805, 806, 816, 820, 822, 822, 837, 849, 855, 863, 872, 880, 882, 896, 902, 903, 919, 919, 935, 1041, 1055, 1070, 1089, 1090, 1107, 1118, 1120, 1125, 1135, 1136, 1142, 1151, 1165, 1172], "permittivity_that_each_adds": [0.02, 0.0, 0.0, 0.0, 0.02, 0.0, 0.0, 0.01, 0.03, 0.0, 0.01, 0.0, 0.0, 0.0, 0.0, 0.0, 0.0, 0.0, 0.0, 0.0, 0.01, 0.01, 0.0, 0.0, 0.0, 0.0, 0.01, 0.0, 0.0, 0.0, 0.0, 0.01, 0.0, 0.0, 0.0, 0.0, 0.0, 0.0, 0.0, 0.0, 0.0, 0.0, 0.0, 0.0, 0.0, 0.0, 0.0, 0.01, 0.0, 0.0, 0.0, 0.0, 0.0, 0.0, 0.0, 0.01, 0.01, 0.01, 0.0, 0.01, 0.0, 0.0, 0.0, 0.04, 0.09, 0.0, 0.05, 0.14, 0.06, 0.0, 0.0, 0.0, 0.0, 0.0, 0.01, 0.0, 0.0, 0.0], "other_optical_frequencies_cm-1": [], "highest_polar_longitudinal_frequency_cm-1": 1172}, "structure": {"cell": {"a": 8.77, "b": 5.301, "c": 9.117, "beta": 110.2}, "sites": [["B", "2a", 0, 0, 0], ["B", "2a", 0.0739, 0, 0.655], ["B", "2a", 0.2031, 0, 0.9864], ["B", "2a", 0.3724, 0, 0.1438], ["B", "2a", 0.4973, 0, 0.4758], ["B", "2a", 0.5792, 0, 0.1527], ["B", "2a", 0.7053, 0, 0.4829], ["B", "2a", 0.8664, 0, 0.6534], ["B", "4b", 0.0023, 0.2204, 0.2065], ["B", "4b", 0.0751, 0.2609, 0.9216], ["B", "4b", 0.0768, 0.2349, 0.4134], ["B", "4b", 0.2022, 0.1659, 0.8186], ["B", "4b", 0.2068, 0.3305, 0.3138], ["B", "4b", 0.3672, 0.3344, 0.8245], ["B", "4b", 0.3714, 0.1698, 0.3094], ["B", "4b", 0.4949, 0.2373, 0.7179], ["O", "2a", 0.1029, 0, 0.5047], ["O", "2a", 0.4654, 0, 0.6264], ["O", "2a", 0.6107, 0, 0.0067]], "relaxed_in": "r²SCAN", "starting_structure": "a calculated one from the Materials Project"}, "ground_state": {"method": "r²SCAN", "program": "dft", "energy_above_hull_meV_per_atom": 20, "magnetic_order": "none"}, "notes_on_the_results": {"notes": ["The k-mesh may be coarse for the vibrations. It wasn't refined further, since a small error in their forces would change the static permittivity by under 4%.", "Of the 0.63 that the ions add to the mean permittivity, 0.14 comes from the vibration at 1090 cm⁻¹ (kinetic energy 73% B and 27% O), 0.09 from that at 1055 cm⁻¹ (74% B and 26% O) and 0.06 from that at 1107 cm⁻¹ (72% B and 28% O). The polar vibrations' mean frequency, weighted by what each adds and taken over inverse squares, is 806 cm⁻¹. That leaves out those under 404 cm⁻¹, which together add only 0.02.", "The lowest optical vibration's kinetic energy is 89% B and 11% O, and the highest one's 99% B."]}, "run_times": {"this_property": ["r²SCAN DFPT Γ-point phonons, permittivity and Born charges with their ground state (27 atoms, 75 k-points, further k-points of its own for the field's response): 65 s on 16 vCPUs (AMD EPYC)."]}}